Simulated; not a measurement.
{"formula": "ScPtZnIn", "space_group": "F-43m", "property": "optical response and colour of a metal", "method": {"name": "r²SCAN", "program": "dft", "known_error": "In our tests on 21 metals, its reflectance near 633 nm missed the measured one by 4 percentage points in the median, but by 19 to 28 in copper, TiN and AuAl₂, and in an earlier test by 38 in VN."}, "notes": ["The spectrum is that of independent particles, without local fields or spin–orbit coupling. The free electrons' damping isn't calculated, but taken as 0.1 eV. The transitions between bands are smeared by 0.1 eV, and their lifetimes, which would smooth peaks and dips, are left out.", "A reflectance is a flat surface's at normal incidence, and the colour is that of its mirror reflection in daylight. They and ε are means over polarisations. The film is free-standing and has that mean ε, and the sunlight is AM1.5G. The sphere is far smaller than the wavelength, and a value for a range is a mean over photon energy.", "The lowest plasmon is taken as the first energy at which ε₁ rises through zero with an ε₂ under 2, or under 5 if that zero is sharp. The strongest peak of energy loss can lie far higher. Over 8 eV ε₁ often grazes zero, so the plasmon can be many eV wide, and another zero could have counted. Its energy hasn't been tested against measurement."], "structure": {"cell": {"a": 6.547}, "sites": [["Sc", "4a", 0, 0, 0], ["Pt", "4c", 0.25, 0.25, 0.25], ["Zn", "4d", 0.75, 0.75, 0.75], ["In", "4b", 0.5, 0.5, 0.5]], "relaxed_in": "r²SCAN", "starting_structure": "a calculated one from the Alexandria database"}, "values": {"unscreened_plasma_energy_of_free_electrons_eV": 4.74, "lowest_plasmon_eV": 12.84, "interband_onset_eV": null, "reflectance_percent": {"450 nm": 43, "550 nm": 51, "633 nm": 55, "650 nm": 58}, "permittivity_at_633_nm": {"ε1": -4.4, "ε2": 14}, "interband_ε2": {"0.5 eV": 2.0, "0.75 eV": 4.9, "1 eV": 25, "1.25 eV": 59, "1.5 eV": 42, "2 eV": 14, "3 eV": 10, "5 eV": 8.7}, "plasmonic_quality_−ε1/ε2_at_633_nm": 0.31, "colour_CIELAB": {"L*": 76, "a*": 1, "b*": 8, "C*": 8}, "sunlight_absorbed_by_an_opaque_piece_percent": 42, "daylight_through_a_10_nm_film_percent": 31, "absorption_of_a_small_sphere_in_water_um2_per_um3": {"400 to 700 nm": 19, "700 to 1350 nm": 3.3}, "mean_interband_ε2_from_800_to_2500_nm": 29}, "ground_state": {"method": "r²SCAN", "program": "dft", "energy_above_hull_meV_per_atom": 71, "magnetic_order": "none"}, "notes_on_the_results": {"notes": ["The mean ε₁ first rises through zero at 0.71 eV, but with an ε₂ of 8.8 that is too damped to count as a plasmon. The lowest zero that is sharp, or has little loss, is the plasmon at 12.84 eV.", "Up to 8 eV, the mean ε₂ of the transitions between bands has local peaks of 62 at 1.3 eV, 16 at 4.0 eV and 14 at 5.4 eV. It is already over 1 at 0.3 eV, the lowest energy that is looked at, so no onset is given. A clear window, in which it stays under 1 just above the plasmon, is looked for only where the plasmon lies under 5 eV.", "Between 0.5 and 5 eV, a small sphere of it in water absorbs with its most prominent peak at 4.84 eV, where its cross-section for each volume is 61 μm² per μm³ and ε is −2.0 + 8.3i. The sphere's plasmon needs ε₁ near −3.5 and a small ε₂."]}, "run_times": {"this_property": ["r²SCAN single point with independent-particle optics (4 atoms, 1,024 k-points, 60 bands, k·p interpolation between the k-points): 24 s on 4 vCPUs (AMD EPYC)."]}}